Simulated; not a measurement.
{"series": "Added O atoms in amorphous In–Ga–Zn oxide (In:Ga:Zn = 4:1:1)", "what_changes": "the site", "about": "These values are gathered from the members' own records, and the series may have further members that aren't given here. A pair of members is compared in the methods that have both. The methods disagree on it if two put it in opposite orders, each by more than any stated margin, and it's otherwise too close to tell if one is within that margin. Signs are counted likewise. A percentage is null where the mean size is within the margin. Agreement between methods doesn't show that they're right.", "quantities": [{"quantity": "the barrier of the lowest hop found at charge −2 (the spare oxide ion moves on), in eV"}, {"quantity": "the barrier of the lowest hop found at charge 0 (the O–O bond passes to another pair of O), in eV"}, {"quantity": "the level (0/−2) from the conduction edge, in eV", "methods_and_checks": ["Plane-wave PAW DFT in our DFT code, in periodic amorphous cells of about 72 metal atoms that a learned potential quenched and r²SCAN relaxed. r²SCAN found the structures, and the hybrids are single points there. DD-PBE0 has 1/ε∞ of exact exchange, and HISS is a double range-separated hybrid. Each site is an O that was chosen at random, apart from its cell's others. \"HSE06, relaxed\" is no single point, but has each structure converged again in HSE06. At each charge DFT relaxed starting structures about the site. Where a first round of those gave a form of the wanted sort, with an even number of electrons, a learned potential proposed more. The lowest form of that sort was taken, which needn't be the lowest in the cell. Where hops were searched, it then settled, step by step, into any lower minimum that it reaches with its charge kept, either over less than 0.2 eV or, if that minimum is no hop away, by a way no higher than its lowest hop. The film wasn't annealed about it. At −2 the added O is an oxide ion like the rest, and is taken to be the one that is left over when all O are matched to the perfect film's sites by the least movement. At 0 two O are bonded, as a peroxide. The first starts lay within about 3.5 Å of the chosen O, and were followed wherever they relaxed to. The charge −1, which has one hole within 4.2 Å of the added O, was searched from their forms. A single hole counts as trapped if two atoms have at least 0.45 of its spin in r²SCAN, by Hirshfeld's moments. r²SCAN tends to spread a hole, and to distort the film too little about it. It may find none where a hybrid would, and the hybrids' single points may bind one too weakly. That, or a missed form, would make the correlation energy U too low. So a hole was also relaxed in HSE06 directly, with the metals pushed back from one O near the defect, and the spin set there. It began from r²SCAN's lowest minimum, or from the form with no hole, and r²SCAN's starts may include its result. In \"HSE06, relaxed\", levels and comparisons between sites take the lower of the two forms, unless that hole went over 4.2 Å away. Where it's over 0.1 eV the lower, those comparisons leave out the other methods' values that involve this charge, as a film's means always do. They leave out those values in every method where HSE06's hole didn't stay at the defect, and r²SCAN's lies over 0.2 eV above one that spread or went elsewhere. A formation energy has the Fermi level at the same method's conduction edge, counts O from ½O₂ at rest, and has Kumagai and Oba's correction for a charge's images. A level (q/q′) is the Fermi level at which those charges' lowest forms tie. Unless they say otherwise, levels are counted from the same method's conduction edge in the perfect cell, with its atoms at rest, so a positive one is in the band. The valence edge is that cell's highest filled level, and a level under it means that the holes would rather be in the band. Two charges' forms may lie at different places, and what is calculated from both then includes the energy of that move. A site that has no such form, as one that traps nothing, has no value. At 30 sites of ten such defects in three compositions, r²SCAN's search was repeated with up to twice the starts and other random shakes. Of their 55 forms, 51 kept their energy within 0.05 eV. The other four differed by 0.3 to 0.5 eV (20 to 35% of r²SCAN's mean gap), two each way, so a search can miss a lower form. In cells four times as large, relaxed again in r²SCAN at the lower cutoff and with no new search, 55 formation energies moved by 0.13 eV, and 39 levels by 0.12 (root mean squares; both about 9% of that gap). Those of charged added O, of two holes and of two trapped electrons moved by up to 0.5. At the same structures, 16 r²SCAN levels differed in VASP by 0.04 eV, and 47 formation energies by 0.08 (root mean squares; 3 and 6% of that gap). From each method's conduction edge, 27 two-electron levels of added O, and of N, F or Cl in an O's place, lay on average 0.60 eV higher in r²SCAN than in the RPA with G₀W₀'s edge, and 0.42 higher in HSE06 (20 and 14% of G₀W₀'s gap). DD-PBE0's and HISS's differed from the RPA's by 2 and 4% of it (root mean squares). No energy or level of this defect in an amorphous film was compared with a measurement, so those and their trends with composition are unchecked. We found no sound measured energy of a peroxide of In, Ga or Zn. In crystals, the enthalpies of making Li₂O₂, SrO₂ and BaO₂ from their metals' oxides and O₂ were compared with measured ones, at 298 K and with r²SCAN's harmonic modes. HSE06's were too high by 0.29 eV for each added O (a root mean square; 49% of their size), which misses our bar of 0.2 eV, DD-PBE0's by 49%, HISS's by 41% and r²SCAN's by 27%. HSE06's changes between metals were off by 17% of the measured changes, within our bar of 50%. HSE06's gap of amorphous InGaZnO₄ is 21% under measured ones, and DD-PBE0's and HISS's are 8 to 9% over."], "members": [{"member": "cell 1, site 140", "note": "Its charges' forms lie 4.5 Å apart."}, {"member": "cell 1, site 98"}, {"member": "cell 2, site 136", "note": "Its charges' forms lie 6.6 Å apart."}, {"member": "cell 2, site 171", "note": "Its charges' forms lie 5.2 Å apart. A form of it settled lower while its hops were searched."}, {"member": "cell 3, site 166", "note": "A form of it settled lower while its hops were searched."}, {"member": "cell 3, site 84"}, {"member": "cell 4, site 133", "note": "Its charges' forms lie 7.2 Å apart. A form of it settled lower while its hops were searched."}, {"member": "cell 4, site 168", "note": "Its charges' forms lie 3.7 Å apart. A form of it settled lower while its hops were searched."}, {"member": "cell 5, site 103"}, {"member": "cell 5, site 151", "note": "Its charges' forms lie 6.7 Å apart. A form of it settled lower while its hops were searched."}, {"member": "cell 6, site 170", "note": "Its defect led to a lower form of the cell. Its charges' forms lie 6.0 Å apart."}, {"member": "cell 6, site 86", "note": "Its defect led to a lower form of the cell. Its charges' forms lie 5.1 Å apart."}, {"member": "cell 7, site 106", "note": "Its defect led to a lower form of the cell. Its charges' forms lie 5.5 Å apart."}, {"member": "cell 7, site 169", "note": "Its charges' forms lie 2.1 Å apart."}]}, {"quantity": "the level (−1/−2) from the conduction edge, in eV", "methods_and_checks": ["Plane-wave PAW DFT in our DFT code, in periodic amorphous cells of about 72 metal atoms that a learned potential quenched and r²SCAN relaxed. r²SCAN found the structures, and the hybrids are single points there. DD-PBE0 has 1/ε∞ of exact exchange, and HISS is a double range-separated hybrid. Each site is an O that was chosen at random, apart from its cell's others. \"HSE06, relaxed\" is no single point, but has each structure converged again in HSE06. At each charge DFT relaxed starting structures about the site. Where a first round of those gave a form of the wanted sort, with an even number of electrons, a learned potential proposed more. The lowest form of that sort was taken, which needn't be the lowest in the cell. Where hops were searched, it then settled, step by step, into any lower minimum that it reaches with its charge kept, either over less than 0.2 eV or, if that minimum is no hop away, by a way no higher than its lowest hop. The film wasn't annealed about it. At −2 the added O is an oxide ion like the rest, and is taken to be the one that is left over when all O are matched to the perfect film's sites by the least movement. At 0 two O are bonded, as a peroxide. The first starts lay within about 3.5 Å of the chosen O, and were followed wherever they relaxed to. The charge −1, which has one hole within 4.2 Å of the added O, was searched from their forms. A single hole counts as trapped if two atoms have at least 0.45 of its spin in r²SCAN, by Hirshfeld's moments. r²SCAN tends to spread a hole, and to distort the film too little about it. It may find none where a hybrid would, and the hybrids' single points may bind one too weakly. That, or a missed form, would make the correlation energy U too low. So a hole was also relaxed in HSE06 directly, with the metals pushed back from one O near the defect, and the spin set there. It began from r²SCAN's lowest minimum, or from the form with no hole, and r²SCAN's starts may include its result. In \"HSE06, relaxed\", levels and comparisons between sites take the lower of the two forms, unless that hole went over 4.2 Å away. Where it's over 0.1 eV the lower, those comparisons leave out the other methods' values that involve this charge, as a film's means always do. They leave out those values in every method where HSE06's hole didn't stay at the defect, and r²SCAN's lies over 0.2 eV above one that spread or went elsewhere. A formation energy has the Fermi level at the same method's conduction edge, counts O from ½O₂ at rest, and has Kumagai and Oba's correction for a charge's images. A level (q/q′) is the Fermi level at which those charges' lowest forms tie. Unless they say otherwise, levels are counted from the same method's conduction edge in the perfect cell, with its atoms at rest, so a positive one is in the band. The valence edge is that cell's highest filled level, and a level under it means that the holes would rather be in the band. Two charges' forms may lie at different places, and what is calculated from both then includes the energy of that move. A site that has no such form, as one that traps nothing, has no value. At 30 sites of ten such defects in three compositions, r²SCAN's search was repeated with up to twice the starts and other random shakes. Of their 55 forms, 51 kept their energy within 0.05 eV. The other four differed by 0.3 to 0.5 eV (20 to 35% of r²SCAN's mean gap), two each way, so a search can miss a lower form. In cells four times as large, relaxed again in r²SCAN at the lower cutoff and with no new search, 55 formation energies moved by 0.13 eV, and 39 levels by 0.12 (root mean squares; both about 9% of that gap). Those of charged added O, of two holes and of two trapped electrons moved by up to 0.5. At the same structures, 16 r²SCAN levels differed in VASP by 0.04 eV, and 47 formation energies by 0.08 (root mean squares; 3 and 6% of that gap). From each method's conduction edge, 27 two-electron levels of added O, and of N, F or Cl in an O's place, lay on average 0.60 eV higher in r²SCAN than in the RPA with G₀W₀'s edge, and 0.42 higher in HSE06 (20 and 14% of G₀W₀'s gap). DD-PBE0's and HISS's differed from the RPA's by 2 and 4% of it (root mean squares). No energy or level of this defect in an amorphous film was compared with a measurement, so those and their trends with composition are unchecked. We found no sound measured energy of a peroxide of In, Ga or Zn. In crystals, the enthalpies of making Li₂O₂, SrO₂ and BaO₂ from their metals' oxides and O₂ were compared with measured ones, at 298 K and with r²SCAN's harmonic modes. HSE06's were too high by 0.29 eV for each added O (a root mean square; 49% of their size), which misses our bar of 0.2 eV, DD-PBE0's by 49%, HISS's by 41% and r²SCAN's by 27%. HSE06's changes between metals were off by 17% of the measured changes, within our bar of 50%. HSE06's gap of amorphous InGaZnO₄ is 21% under measured ones, and DD-PBE0's and HISS's are 8 to 9% over."], "members": [{"member": "cell 1, site 140"}, {"member": "cell 1, site 98"}, {"member": "cell 2, site 136", "note": "Its charges' forms lie 7.4 Å apart."}, {"member": "cell 2, site 171", "note": "A form of it settled lower while its hops were searched."}, {"member": "cell 3, site 166"}, {"member": "cell 3, site 84"}, {"member": "cell 4, site 133", "note": "Its charges' forms lie 6.9 Å apart. A form of it settled lower while its hops were searched."}, {"member": "cell 4, site 168", "note": "Its charges' forms lie 3.1 Å apart. A form of it settled lower while its hops were searched."}, {"member": "cell 5, site 103"}, {"member": "cell 5, site 151", "note": "Its charges' forms lie 5.9 Å apart. A form of it settled lower while its hops were searched."}, {"member": "cell 6, site 170", "note": "Its defect led to a lower form of the cell."}, {"member": "cell 6, site 86", "note": "Its defect led to a lower form of the cell."}, {"member": "cell 7, site 106", "note": "Its defect led to a lower form of the cell."}, {"member": "cell 7, site 169"}]}, {"quantity": "the level (0/−2) over the valence edge, in eV", "methods_and_checks": ["Plane-wave PAW DFT in our DFT code, in periodic amorphous cells of about 72 metal atoms that a learned potential quenched and r²SCAN relaxed. r²SCAN found the structures, and the hybrids are single points there. DD-PBE0 has 1/ε∞ of exact exchange, and HISS is a double range-separated hybrid. Each site is an O that was chosen at random, apart from its cell's others. \"HSE06, relaxed\" is no single point, but has each structure converged again in HSE06. At each charge DFT relaxed starting structures about the site. Where a first round of those gave a form of the wanted sort, with an even number of electrons, a learned potential proposed more. The lowest form of that sort was taken, which needn't be the lowest in the cell. Where hops were searched, it then settled, step by step, into any lower minimum that it reaches with its charge kept, either over less than 0.2 eV or, if that minimum is no hop away, by a way no higher than its lowest hop. The film wasn't annealed about it. At −2 the added O is an oxide ion like the rest, and is taken to be the one that is left over when all O are matched to the perfect film's sites by the least movement. At 0 two O are bonded, as a peroxide. The first starts lay within about 3.5 Å of the chosen O, and were followed wherever they relaxed to. The charge −1, which has one hole within 4.2 Å of the added O, was searched from their forms. A single hole counts as trapped if two atoms have at least 0.45 of its spin in r²SCAN, by Hirshfeld's moments. r²SCAN tends to spread a hole, and to distort the film too little about it. It may find none where a hybrid would, and the hybrids' single points may bind one too weakly. That, or a missed form, would make the correlation energy U too low. So a hole was also relaxed in HSE06 directly, with the metals pushed back from one O near the defect, and the spin set there. It began from r²SCAN's lowest minimum, or from the form with no hole, and r²SCAN's starts may include its result. In \"HSE06, relaxed\", levels and comparisons between sites take the lower of the two forms, unless that hole went over 4.2 Å away. Where it's over 0.1 eV the lower, those comparisons leave out the other methods' values that involve this charge, as a film's means always do. They leave out those values in every method where HSE06's hole didn't stay at the defect, and r²SCAN's lies over 0.2 eV above one that spread or went elsewhere. A formation energy has the Fermi level at the same method's conduction edge, counts O from ½O₂ at rest, and has Kumagai and Oba's correction for a charge's images. A level (q/q′) is the Fermi level at which those charges' lowest forms tie. Unless they say otherwise, levels are counted from the same method's conduction edge in the perfect cell, with its atoms at rest, so a positive one is in the band. The valence edge is that cell's highest filled level, and a level under it means that the holes would rather be in the band. Two charges' forms may lie at different places, and what is calculated from both then includes the energy of that move. A site that has no such form, as one that traps nothing, has no value. At 30 sites of ten such defects in three compositions, r²SCAN's search was repeated with up to twice the starts and other random shakes. Of their 55 forms, 51 kept their energy within 0.05 eV. The other four differed by 0.3 to 0.5 eV (20 to 35% of r²SCAN's mean gap), two each way, so a search can miss a lower form. In cells four times as large, relaxed again in r²SCAN at the lower cutoff and with no new search, 55 formation energies moved by 0.13 eV, and 39 levels by 0.12 (root mean squares; both about 9% of that gap). Those of charged added O, of two holes and of two trapped electrons moved by up to 0.5. At the same structures, 16 r²SCAN levels differed in VASP by 0.04 eV, and 47 formation energies by 0.08 (root mean squares; 3 and 6% of that gap). From each method's conduction edge, 27 two-electron levels of added O, and of N, F or Cl in an O's place, lay on average 0.60 eV higher in r²SCAN than in the RPA with G₀W₀'s edge, and 0.42 higher in HSE06 (20 and 14% of G₀W₀'s gap). DD-PBE0's and HISS's differed from the RPA's by 2 and 4% of it (root mean squares). No energy or level of this defect in an amorphous film was compared with a measurement, so those and their trends with composition are unchecked. We found no sound measured energy of a peroxide of In, Ga or Zn. In crystals, the enthalpies of making Li₂O₂, SrO₂ and BaO₂ from their metals' oxides and O₂ were compared with measured ones, at 298 K and with r²SCAN's harmonic modes. HSE06's were too high by 0.29 eV for each added O (a root mean square; 49% of their size), which misses our bar of 0.2 eV, DD-PBE0's by 49%, HISS's by 41% and r²SCAN's by 27%. HSE06's changes between metals were off by 17% of the measured changes, within our bar of 50%. HSE06's gap of amorphous InGaZnO₄ is 21% under measured ones, and DD-PBE0's and HISS's are 8 to 9% over."], "members": [{"member": "cell 1, site 140", "note": "Its charges' forms lie 4.5 Å apart."}, {"member": "cell 1, site 98"}, {"member": "cell 2, site 136", "note": "Its charges' forms lie 6.6 Å apart."}, {"member": "cell 2, site 171", "note": "Its charges' forms lie 5.2 Å apart. A form of it settled lower while its hops were searched."}, {"member": "cell 3, site 166", "note": "A form of it settled lower while its hops were searched."}, {"member": "cell 3, site 84"}, {"member": "cell 4, site 133", "note": "Its charges' forms lie 7.2 Å apart. A form of it settled lower while its hops were searched."}, {"member": "cell 4, site 168", "note": "Its charges' forms lie 3.7 Å apart. A form of it settled lower while its hops were searched."}, {"member": "cell 5, site 103"}, {"member": "cell 5, site 151", "note": "Its charges' forms lie 6.7 Å apart. A form of it settled lower while its hops were searched."}, {"member": "cell 6, site 170", "note": "Its defect led to a lower form of the cell. Its charges' forms lie 6.0 Å apart."}, {"member": "cell 6, site 86", "note": "Its defect led to a lower form of the cell. Its charges' forms lie 5.1 Å apart."}, {"member": "cell 7, site 106", "note": "Its defect led to a lower form of the cell. Its charges' forms lie 5.5 Å apart."}, {"member": "cell 7, site 169", "note": "Its charges' forms lie 2.1 Å apart."}]}, {"quantity": "the level (−1/−2) over the valence edge, in eV", "methods_and_checks": ["Plane-wave PAW DFT in our DFT code, in periodic amorphous cells of about 72 metal atoms that a learned potential quenched and r²SCAN relaxed. r²SCAN found the structures, and the hybrids are single points there. DD-PBE0 has 1/ε∞ of exact exchange, and HISS is a double range-separated hybrid. Each site is an O that was chosen at random, apart from its cell's others. \"HSE06, relaxed\" is no single point, but has each structure converged again in HSE06. At each charge DFT relaxed starting structures about the site. Where a first round of those gave a form of the wanted sort, with an even number of electrons, a learned potential proposed more. The lowest form of that sort was taken, which needn't be the lowest in the cell. Where hops were searched, it then settled, step by step, into any lower minimum that it reaches with its charge kept, either over less than 0.2 eV or, if that minimum is no hop away, by a way no higher than its lowest hop. The film wasn't annealed about it. At −2 the added O is an oxide ion like the rest, and is taken to be the one that is left over when all O are matched to the perfect film's sites by the least movement. At 0 two O are bonded, as a peroxide. The first starts lay within about 3.5 Å of the chosen O, and were followed wherever they relaxed to. The charge −1, which has one hole within 4.2 Å of the added O, was searched from their forms. A single hole counts as trapped if two atoms have at least 0.45 of its spin in r²SCAN, by Hirshfeld's moments. r²SCAN tends to spread a hole, and to distort the film too little about it. It may find none where a hybrid would, and the hybrids' single points may bind one too weakly. That, or a missed form, would make the correlation energy U too low. So a hole was also relaxed in HSE06 directly, with the metals pushed back from one O near the defect, and the spin set there. It began from r²SCAN's lowest minimum, or from the form with no hole, and r²SCAN's starts may include its result. In \"HSE06, relaxed\", levels and comparisons between sites take the lower of the two forms, unless that hole went over 4.2 Å away. Where it's over 0.1 eV the lower, those comparisons leave out the other methods' values that involve this charge, as a film's means always do. They leave out those values in every method where HSE06's hole didn't stay at the defect, and r²SCAN's lies over 0.2 eV above one that spread or went elsewhere. A formation energy has the Fermi level at the same method's conduction edge, counts O from ½O₂ at rest, and has Kumagai and Oba's correction for a charge's images. A level (q/q′) is the Fermi level at which those charges' lowest forms tie. Unless they say otherwise, levels are counted from the same method's conduction edge in the perfect cell, with its atoms at rest, so a positive one is in the band. The valence edge is that cell's highest filled level, and a level under it means that the holes would rather be in the band. Two charges' forms may lie at different places, and what is calculated from both then includes the energy of that move. A site that has no such form, as one that traps nothing, has no value. At 30 sites of ten such defects in three compositions, r²SCAN's search was repeated with up to twice the starts and other random shakes. Of their 55 forms, 51 kept their energy within 0.05 eV. The other four differed by 0.3 to 0.5 eV (20 to 35% of r²SCAN's mean gap), two each way, so a search can miss a lower form. In cells four times as large, relaxed again in r²SCAN at the lower cutoff and with no new search, 55 formation energies moved by 0.13 eV, and 39 levels by 0.12 (root mean squares; both about 9% of that gap). Those of charged added O, of two holes and of two trapped electrons moved by up to 0.5. At the same structures, 16 r²SCAN levels differed in VASP by 0.04 eV, and 47 formation energies by 0.08 (root mean squares; 3 and 6% of that gap). From each method's conduction edge, 27 two-electron levels of added O, and of N, F or Cl in an O's place, lay on average 0.60 eV higher in r²SCAN than in the RPA with G₀W₀'s edge, and 0.42 higher in HSE06 (20 and 14% of G₀W₀'s gap). DD-PBE0's and HISS's differed from the RPA's by 2 and 4% of it (root mean squares). No energy or level of this defect in an amorphous film was compared with a measurement, so those and their trends with composition are unchecked. We found no sound measured energy of a peroxide of In, Ga or Zn. In crystals, the enthalpies of making Li₂O₂, SrO₂ and BaO₂ from their metals' oxides and O₂ were compared with measured ones, at 298 K and with r²SCAN's harmonic modes. HSE06's were too high by 0.29 eV for each added O (a root mean square; 49% of their size), which misses our bar of 0.2 eV, DD-PBE0's by 49%, HISS's by 41% and r²SCAN's by 27%. HSE06's changes between metals were off by 17% of the measured changes, within our bar of 50%. HSE06's gap of amorphous InGaZnO₄ is 21% under measured ones, and DD-PBE0's and HISS's are 8 to 9% over."], "members": [{"member": "cell 1, site 140"}, {"member": "cell 1, site 98"}, {"member": "cell 2, site 136", "note": "Its charges' forms lie 7.4 Å apart."}, {"member": "cell 2, site 171", "note": "A form of it settled lower while its hops were searched."}, {"member": "cell 3, site 166"}, {"member": "cell 3, site 84"}, {"member": "cell 4, site 133", "note": "Its charges' forms lie 6.9 Å apart. A form of it settled lower while its hops were searched."}, {"member": "cell 4, site 168", "note": "Its charges' forms lie 3.1 Å apart. A form of it settled lower while its hops were searched."}, {"member": "cell 5, site 103"}, {"member": "cell 5, site 151", "note": "Its charges' forms lie 5.9 Å apart. A form of it settled lower while its hops were searched."}, {"member": "cell 6, site 170", "note": "Its defect led to a lower form of the cell."}, {"member": "cell 6, site 86", "note": "Its defect led to a lower form of the cell."}, {"member": "cell 7, site 106", "note": "Its defect led to a lower form of the cell."}, {"member": "cell 7, site 169"}]}, {"quantity": "the formation energy at charge 0, in eV"}, {"quantity": "the formation energy at charge −1, in eV"}, {"quantity": "the formation energy at charge −2, in eV"}, {"quantity": "the level (0/−1) from the conduction edge, in eV", "methods_and_checks": ["Plane-wave PAW DFT in our DFT code, in periodic amorphous cells of about 72 metal atoms that a learned potential quenched and r²SCAN relaxed. r²SCAN found the structures, and the hybrids are single points there. DD-PBE0 has 1/ε∞ of exact exchange, and HISS is a double range-separated hybrid. Each site is an O that was chosen at random, apart from its cell's others. \"HSE06, relaxed\" is no single point, but has each structure converged again in HSE06. At each charge DFT relaxed starting structures about the site. Where a first round of those gave a form of the wanted sort, with an even number of electrons, a learned potential proposed more. The lowest form of that sort was taken, which needn't be the lowest in the cell. Where hops were searched, it then settled, step by step, into any lower minimum that it reaches with its charge kept, either over less than 0.2 eV or, if that minimum is no hop away, by a way no higher than its lowest hop. The film wasn't annealed about it. At −2 the added O is an oxide ion like the rest, and is taken to be the one that is left over when all O are matched to the perfect film's sites by the least movement. At 0 two O are bonded, as a peroxide. The first starts lay within about 3.5 Å of the chosen O, and were followed wherever they relaxed to. The charge −1, which has one hole within 4.2 Å of the added O, was searched from their forms. A single hole counts as trapped if two atoms have at least 0.45 of its spin in r²SCAN, by Hirshfeld's moments. r²SCAN tends to spread a hole, and to distort the film too little about it. It may find none where a hybrid would, and the hybrids' single points may bind one too weakly. That, or a missed form, would make the correlation energy U too low. So a hole was also relaxed in HSE06 directly, with the metals pushed back from one O near the defect, and the spin set there. It began from r²SCAN's lowest minimum, or from the form with no hole, and r²SCAN's starts may include its result. In \"HSE06, relaxed\", levels and comparisons between sites take the lower of the two forms, unless that hole went over 4.2 Å away. Where it's over 0.1 eV the lower, those comparisons leave out the other methods' values that involve this charge, as a film's means always do. They leave out those values in every method where HSE06's hole didn't stay at the defect, and r²SCAN's lies over 0.2 eV above one that spread or went elsewhere. A formation energy has the Fermi level at the same method's conduction edge, counts O from ½O₂ at rest, and has Kumagai and Oba's correction for a charge's images. A level (q/q′) is the Fermi level at which those charges' lowest forms tie. Unless they say otherwise, levels are counted from the same method's conduction edge in the perfect cell, with its atoms at rest, so a positive one is in the band. The valence edge is that cell's highest filled level, and a level under it means that the holes would rather be in the band. Two charges' forms may lie at different places, and what is calculated from both then includes the energy of that move. A site that has no such form, as one that traps nothing, has no value. At 30 sites of ten such defects in three compositions, r²SCAN's search was repeated with up to twice the starts and other random shakes. Of their 55 forms, 51 kept their energy within 0.05 eV. The other four differed by 0.3 to 0.5 eV (20 to 35% of r²SCAN's mean gap), two each way, so a search can miss a lower form. In cells four times as large, relaxed again in r²SCAN at the lower cutoff and with no new search, 55 formation energies moved by 0.13 eV, and 39 levels by 0.12 (root mean squares; both about 9% of that gap). Those of charged added O, of two holes and of two trapped electrons moved by up to 0.5. At the same structures, 16 r²SCAN levels differed in VASP by 0.04 eV, and 47 formation energies by 0.08 (root mean squares; 3 and 6% of that gap). From each method's conduction edge, 27 two-electron levels of added O, and of N, F or Cl in an O's place, lay on average 0.60 eV higher in r²SCAN than in the RPA with G₀W₀'s edge, and 0.42 higher in HSE06 (20 and 14% of G₀W₀'s gap). DD-PBE0's and HISS's differed from the RPA's by 2 and 4% of it (root mean squares). No energy or level of this defect in an amorphous film was compared with a measurement, so those and their trends with composition are unchecked. We found no sound measured energy of a peroxide of In, Ga or Zn. In crystals, the enthalpies of making Li₂O₂, SrO₂ and BaO₂ from their metals' oxides and O₂ were compared with measured ones, at 298 K and with r²SCAN's harmonic modes. HSE06's were too high by 0.29 eV for each added O (a root mean square; 49% of their size), which misses our bar of 0.2 eV, DD-PBE0's by 49%, HISS's by 41% and r²SCAN's by 27%. HSE06's changes between metals were off by 17% of the measured changes, within our bar of 50%. HSE06's gap of amorphous InGaZnO₄ is 21% under measured ones, and DD-PBE0's and HISS's are 8 to 9% over."], "members": [{"member": "cell 1, site 98"}, {"member": "cell 2, site 136"}, {"member": "cell 2, site 171", "note": "Its charges' forms lie 4.9 Å apart."}, {"member": "cell 3, site 166", "note": "A form of it settled lower while its hops were searched."}, {"member": "cell 3, site 84"}, {"member": "cell 4, site 133"}, {"member": "cell 4, site 168"}, {"member": "cell 5, site 103"}, {"member": "cell 5, site 151"}, {"member": "cell 6, site 170", "note": "Its defect led to a lower form of the cell. Its charges' forms lie 5.9 Å apart."}, {"member": "cell 6, site 86", "note": "Its defect led to a lower form of the cell. Its charges' forms lie 5.1 Å apart."}, {"member": "cell 7, site 106", "note": "Its defect led to a lower form of the cell. Its charges' forms lie 5.7 Å apart."}, {"member": "cell 7, site 169", "note": "Its charges' forms lie 2.2 Å apart."}], "agreement": {"margin": 0.05, "all methods": {"on_each_member's_sign": {"agree": 10, "disagree": 1, "too_close_to_tell": 2}, "on_each_pair's_order": {"agree": 64, "disagree": 3, "too_close_to_tell": 11}}}}, {"quantity": "the level (0/−1) over the valence edge, in eV", "methods_and_checks": ["Plane-wave PAW DFT in our DFT code, in periodic amorphous cells of about 72 metal atoms that a learned potential quenched and r²SCAN relaxed. r²SCAN found the structures, and the hybrids are single points there. DD-PBE0 has 1/ε∞ of exact exchange, and HISS is a double range-separated hybrid. Each site is an O that was chosen at random, apart from its cell's others. \"HSE06, relaxed\" is no single point, but has each structure converged again in HSE06. At each charge DFT relaxed starting structures about the site. Where a first round of those gave a form of the wanted sort, with an even number of electrons, a learned potential proposed more. The lowest form of that sort was taken, which needn't be the lowest in the cell. Where hops were searched, it then settled, step by step, into any lower minimum that it reaches with its charge kept, either over less than 0.2 eV or, if that minimum is no hop away, by a way no higher than its lowest hop. The film wasn't annealed about it. At −2 the added O is an oxide ion like the rest, and is taken to be the one that is left over when all O are matched to the perfect film's sites by the least movement. At 0 two O are bonded, as a peroxide. The first starts lay within about 3.5 Å of the chosen O, and were followed wherever they relaxed to. The charge −1, which has one hole within 4.2 Å of the added O, was searched from their forms. A single hole counts as trapped if two atoms have at least 0.45 of its spin in r²SCAN, by Hirshfeld's moments. r²SCAN tends to spread a hole, and to distort the film too little about it. It may find none where a hybrid would, and the hybrids' single points may bind one too weakly. That, or a missed form, would make the correlation energy U too low. So a hole was also relaxed in HSE06 directly, with the metals pushed back from one O near the defect, and the spin set there. It began from r²SCAN's lowest minimum, or from the form with no hole, and r²SCAN's starts may include its result. In \"HSE06, relaxed\", levels and comparisons between sites take the lower of the two forms, unless that hole went over 4.2 Å away. Where it's over 0.1 eV the lower, those comparisons leave out the other methods' values that involve this charge, as a film's means always do. They leave out those values in every method where HSE06's hole didn't stay at the defect, and r²SCAN's lies over 0.2 eV above one that spread or went elsewhere. A formation energy has the Fermi level at the same method's conduction edge, counts O from ½O₂ at rest, and has Kumagai and Oba's correction for a charge's images. A level (q/q′) is the Fermi level at which those charges' lowest forms tie. Unless they say otherwise, levels are counted from the same method's conduction edge in the perfect cell, with its atoms at rest, so a positive one is in the band. The valence edge is that cell's highest filled level, and a level under it means that the holes would rather be in the band. Two charges' forms may lie at different places, and what is calculated from both then includes the energy of that move. A site that has no such form, as one that traps nothing, has no value. At 30 sites of ten such defects in three compositions, r²SCAN's search was repeated with up to twice the starts and other random shakes. Of their 55 forms, 51 kept their energy within 0.05 eV. The other four differed by 0.3 to 0.5 eV (20 to 35% of r²SCAN's mean gap), two each way, so a search can miss a lower form. In cells four times as large, relaxed again in r²SCAN at the lower cutoff and with no new search, 55 formation energies moved by 0.13 eV, and 39 levels by 0.12 (root mean squares; both about 9% of that gap). Those of charged added O, of two holes and of two trapped electrons moved by up to 0.5. At the same structures, 16 r²SCAN levels differed in VASP by 0.04 eV, and 47 formation energies by 0.08 (root mean squares; 3 and 6% of that gap). From each method's conduction edge, 27 two-electron levels of added O, and of N, F or Cl in an O's place, lay on average 0.60 eV higher in r²SCAN than in the RPA with G₀W₀'s edge, and 0.42 higher in HSE06 (20 and 14% of G₀W₀'s gap). DD-PBE0's and HISS's differed from the RPA's by 2 and 4% of it (root mean squares). No energy or level of this defect in an amorphous film was compared with a measurement, so those and their trends with composition are unchecked. We found no sound measured energy of a peroxide of In, Ga or Zn. In crystals, the enthalpies of making Li₂O₂, SrO₂ and BaO₂ from their metals' oxides and O₂ were compared with measured ones, at 298 K and with r²SCAN's harmonic modes. HSE06's were too high by 0.29 eV for each added O (a root mean square; 49% of their size), which misses our bar of 0.2 eV, DD-PBE0's by 49%, HISS's by 41% and r²SCAN's by 27%. HSE06's changes between metals were off by 17% of the measured changes, within our bar of 50%. HSE06's gap of amorphous InGaZnO₄ is 21% under measured ones, and DD-PBE0's and HISS's are 8 to 9% over."], "members": [{"member": "cell 1, site 98"}, {"member": "cell 2, site 136"}, {"member": "cell 2, site 171", "note": "Its charges' forms lie 4.9 Å apart."}, {"member": "cell 3, site 166", "note": "A form of it settled lower while its hops were searched."}, {"member": "cell 3, site 84"}, {"member": "cell 4, site 133"}, {"member": "cell 4, site 168"}, {"member": "cell 5, site 103"}, {"member": "cell 5, site 151"}, {"member": "cell 6, site 170", "note": "Its defect led to a lower form of the cell. Its charges' forms lie 5.9 Å apart."}, {"member": "cell 6, site 86", "note": "Its defect led to a lower form of the cell. Its charges' forms lie 5.1 Å apart."}, {"member": "cell 7, site 106", "note": "Its defect led to a lower form of the cell. Its charges' forms lie 5.7 Å apart."}, {"member": "cell 7, site 169", "note": "Its charges' forms lie 2.2 Å apart."}]}, {"quantity": "the correlation energy U, which is the second electron's level less the first's, in eV"}]}